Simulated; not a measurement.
{"material": "amorphous SiO₂/largely crystalline HfO₂ with an oxide layer of 50% Ce and 50% Po", "family": "dipole layers between amorphous silica and largely crystalline hafnia", "design": {"dopant": "Ce", "codopant": "Po", "share": 50}, "added_cations_1e14_per_cm2": {"Ce": 3.63, "Po": 3.63}, "method": "Learned potentials made this structure. NEP89 quenched the two films, and PET-MAD relaxed them, and then, with every mass set to 25 u, melted the middle of the stack at 5000 K, held it at 3200 K for 4.5 ps, cooled it to 1400 K in 9 ps and then to 100 K, and relaxed it. r²SCAN at 500 eV (PAW, Γ point, dipole correction) then relaxed it for up to 12 steps, towards 0.12 eV/Å. Atoms tagged 0 stayed where the potentials put them, and those tagged 2 moved as one body. The undoped stacks' and crystalline oxides' values were calculated beforehand in the DFT code, with the same PAW files. A threshold shift is the vacuum step of a blank, which is the same stack with a layer of HfO₂, less this stack's.", "check_against_measurements": "This method missed its check: for six elements, differences between mean shifts were 0.32 V off, where 0.25 was allowed and predicting no change gives 0.44. That supports a large change's direction, and not its size. The other quantities are unchecked. No measured shift was compared for Ce. No measured shift was compared for Po.", "limits": "There is no silicon channel, gate metal or fixed charge, and the layer was put at the interface by hand. The potentials have no explicit long-range electrostatics. PET-MAD's energies favour large dipoles more than r²SCAN's do, so it probably exaggerates differences between layers. The slab's free faces can set its gap. The melt's height is fixed by an assumed volume for each oxide, which the added thickness mostly repeats.", "note": "This is one small glass. Its step scatters from glass to glass by 0.6 to 1.2 V, depending on the layer, so only the mean of many is a prediction. A state's shares are as the DFT code divides it among the atoms, and another division would give other shares.", "zero_of_the_shifts": "The blank only adds HfO₂ to HfO₂, which should shift nothing, yet its vacuum step lies 0.26 ± 0.05 V from that of the stack with no layer, for an unknown cause. So the zero of these shifts is unsure by about that much, and those from the blank were mostly more negative than the measured ones.", "threshold_shift_of_all_cells_V": {"mean": -0.741, "standard_error": 0.06, "cells": 122, "mean_from_the_stack_with_no_layer": -0.474}, "r2SCAN": {"vacuum_step_hafnia_less_silica_eV": -1.355, "slab_gap_eV": 1.465, "highest_filled_state_shares": {"Si": 0.02, "O": 0.83, "Hf": 0.01, "Ce": 0.07, "Po": 0.08}, "lowest_empty_state_shares": {"Si": 0.0, "O": 0.03, "Hf": 0.0, "Ce": 0.97, "Po": 0.0}, "threshold_shift_V": -0.185, "largest_force_left_eV_per_angstrom": 0.453, "dopants": {"Ce": {"effective_coordination_number": 4.25, "oxygen_bond_angstrom": 2.198, "share_of_its_oxygens_on_Si": 0.44, "share_of_its_oxygens_on_Hf": 0.44}, "Po": {"effective_coordination_number": 4.12, "oxygen_bond_angstrom": 2.102, "share_of_its_oxygens_on_Si": 0.41, "share_of_its_oxygens_on_Hf": 0.47}}, "Si_O_Si_bridges": 38, "oxygens_on_one_Si": 20, "O_O_bonds": 0}, "structure_from_the_learned_potentials": {"cell_angstrom": [10.5, 10.5, 30.0], "elements": "Si O Si O O O O Si Si Si O Si Si O O O O O Si O O O Si Si O O Si O O Si Si O Si O O O O O Si O O Si O O O O O Si Si O O O O Si Si O O O O O O Si Si O O O O Si O Si O O O Hf Hf O Hf Hf O Hf Hf O O O O O O O O O Hf Hf Hf O O O O O O O Hf Hf Hf Hf O O O O Hf O O O Hf O O Hf O O O O O Hf O O O O O Hf O O O O Hf O Hf Hf Hf Hf O O O O O Hf Ce O O O Po O Ce O O Po O O Po Ce O O O O O O Po Ce O O", "tags": "111110010000110110011101010101100001001110000101001011000001110010111011222111211211211111222111121211121212111112122212112122121112111112111221111111111111111111111111", "positions_angstrom": [[6.07, 5.997, 9.541], [8.31, 2.678, 15.932], [1.331, 2.56, 10.325], [6.731, 8.552, 18.355], [7.291, 0.512, 9.975], [4.228, 0.771, 6.119], [3.615, 0.023, 8.473], [0.62, 6.822, 10.113], [8.544, 1.323, 6.234], [1.654, 8.799, 6.739], [7.317, 7.693, 6.216], [6.32, 3.353, 6.271], [10.271, 5.157, 12.501], [9.1, 10.013, 19.63], [10.498, 6.438, 8.66], [4.768, 5.495, 16.039], [0.539, 5.538, 11.114], [3.289, 8.769, 6.57], [4.272, 9.977, 7.088], [6.586, 5.595, 11.037], [8.546, 9.441, 12.115], [10.441, 6.477, 13.468], [1.027, 1.058, 5.95], [5.973, 3.242, 9.254], [3.034, 5.487, 8.136], [4.91, 2.752, 10.45], [7.544, 6.204, 6.858], [2.209, 7.149, 9.99], [8.376, 9.32, 8.099], [3.912, 3.639, 11.466], [7.427, 4.207, 11.448], [3.107, 3.1, 7.245], [0.102, 6.146, 7.08], [7.594, 2.522, 5.686], [7.888, 10.376, 5.819], [6.869, 3.036, 12.404], [9.104, 5.886, 6.551], [1.35, 9.315, 8.28], [1.262, 8.826, 17.001], [9.84, 10.469, 9.939], [10.448, 2.496, 11.144], [2.081, 4.222, 7.78], [1.308, 1.248, 7.555], [0.946, 4.78, 6.773], [2.177, 1.953, 5.172], [1.804, 1.024, 10.041], [8.712, 1.345, 7.879], [9.151, 1.46, 15.235], [7.343, 9.203, 6.819], [6.665, 4.953, 6.278], [7.436, 3.446, 9.964], [1.139, 9.95, 5.692], [9.052, 1.522, 13.566], [3.419, 6.157, 9.584], [8.544, 0.18, 9.003], [5.803, 9.532, 7.211], [6.145, 2.661, 7.749], [0.892, 7.412, 6.43], [7.179, 6.339, 8.437], [8.758, 4.824, 12.097], [1.376, 3.603, 9.108], [9.948, 9.565, 11.271], [2.012, 0.276, 8.667], [4.918, 3.121, 5.434], [3.589, 5.107, 10.831], [10.025, 1.533, 5.59], [0.434, 10.118, 12.435], [5.326, 8.752, 17.535], [5.368, 4.691, 8.9], [3.613, 2.255, 5.945], [4.808, 7.029, 9.552], [10.37, 8.058, 10.816], [2.149, 9.601, 22.979], [9.155, 7.93, 24.11], [0.416, 5.493, 22.501], [2.192, 5.277, 18.833], [9.152, 2.663, 21.785], [3.25, 6.039, 17.321], [9.165, 4.504, 23.007], [3.85, 0.486, 19.658], [5.717, 7.418, 20.19], [7.406, 6.685, 24.237], [2.195, 6.465, 15.698], [7.502, 1.073, 21.64], [5.654, 1.538, 23.684], [9.536, 4.77, 17.687], [0.147, 1.018, 21.655], [3.957, 1.091, 21.708], [0.464, 8.6, 20.777], [5.652, 5.648, 19.1], [3.896, 0.202, 23.517], [7.398, 0.202, 23.528], [5.653, 7.938, 24.103], [4.752, 10.25, 17.758], [3.925, 3.61, 21.412], [9.201, 3.147, 19.777], [4.305, 3.813, 13.028], [3.908, 9.124, 24.82], [7.936, 7.557, 14.477], [9.156, 1.534, 23.7], [2.006, 7.31, 20.074], [5.006, 3.71, 14.912], [6.166, 6.734, 15.107], [3.916, 5.497, 22.5], [3.833, 6.606, 20.669], [2.155, 1.538, 23.682], [7.602, 6.21, 20.553], [2.144, 7.031, 22.303], [5.817, 1.62, 17.432], [2.508, 9.437, 19.764], [1.058, 2.85, 17.896], [2.06, 1.497, 20.1], [2.241, 2.581, 21.897], [5.666, 4.51, 22.997], [5.708, 1.599, 19.837], [0.395, 0.2, 23.527], [5.646, 7.03, 22.297], [3.906, 6.683, 24.24], [3.117, 3.673, 15.928], [0.401, 9.12, 24.828], [0.26, 1.755, 15.335], [6.996, 10.412, 19.974], [7.395, 9.123, 24.828], [2.855, 0.944, 14.156], [2.165, 4.508, 22.998], [0.406, 6.679, 24.246], [7.319, 3.634, 21.403], [7.421, 5.494, 22.499], [4.582, 7.145, 13.848], [2.132, 8.383, 13.584], [5.144, 9.473, 20.223], [5.655, 9.603, 22.968], [8.888, 9.436, 17.598], [9.183, 7.678, 18.439], [0.704, 10.424, 19.962], [9.11, 7.85, 20.392], [5.636, 2.589, 21.882], [2.152, 7.933, 24.108], [3.831, 1.962, 18.105], [4.341, 7.603, 18.141], [0.548, 3.605, 21.351], [9.159, 7.027, 22.302], [9.149, 9.597, 22.982], [0.35, 4.216, 19.094], [9.67, 8.502, 14.04], [5.358, 1.848, 15.503], [6.756, 4.763, 14.561], [1.702, 7.609, 17.998], [2.603, 6.471, 13.72], [2.454, 2.921, 11.469], [7.381, 4.655, 18.873], [0.421, 3.994, 13.427], [0.3, 6.044, 20.453], [0.649, 1.858, 13.105], [5.547, 10.418, 12.974], [5.535, 8.528, 15.948], [8.73, 4.749, 15.688], [7.052, 0.847, 12.102], [2.493, 9.468, 16.212], [7.439, 5.934, 16.718], [7.36, 8.658, 20.938], [10.415, 8.44, 16.129], [0.464, 10.033, 17.9], [7.43, 0.496, 18.002], [2.317, 1.95, 16.621], [3.82, 9.768, 14.378], [6.308, 3.483, 17.554], [8.754, 10.459, 15.699]]}, "structure_after_r2SCAN": {"cell_angstrom": [10.5, 10.5, 30.0], "elements": "Si O Si O O O O Si Si Si O Si Si O O O O O Si O O O Si Si O O Si O O Si Si O Si O O O O O Si O O Si O O O O O Si Si O O O O Si Si O O O O O O Si Si O O O O Si O Si O O O Hf Hf O Hf Hf O Hf Hf O O O O O O O O O Hf Hf Hf O O O O O O O Hf Hf Hf Hf O O O O Hf O O O Hf O O Hf O O O O O Hf O O O O O Hf O O O O Hf O Hf Hf Hf Hf O O O O O Hf Ce O O O Po O Ce O O Po O O Po Ce O O O O O O Po Ce O O", "tags": "111110010000110110011101010101100001001110000101001011000001110010111011222111211211211111222111121211121212111112122212112122121112111112111221111111111111111111111111", "positions_angstrom": [[6.075, 6.0, 9.542], [8.211, 2.708, 15.762], [1.333, 2.564, 10.32], [6.676, 8.589, 18.117], [7.281, 0.514, 9.954], [4.228, 0.771, 6.119], [3.615, 0.023, 8.473], [0.631, 6.812, 10.103], [8.544, 1.323, 6.234], [1.654, 8.799, 6.739], [7.317, 7.693, 6.216], [6.32, 3.353, 6.271], [10.29, 5.13, 12.483], [8.939, 9.961, 19.468], [10.498, 6.438, 8.66], [4.695, 5.652, 15.83], [0.552, 5.529, 11.101], [3.289, 8.769, 6.57], [4.272, 9.977, 7.088], [6.614, 5.6, 11.033], [8.505, 9.409, 12.029], [10.394, 6.463, 13.428], [1.027, 1.058, 5.95], [5.96, 3.24, 9.256], [3.034, 5.487, 8.136], [4.896, 2.763, 10.456], [7.544, 6.204, 6.858], [2.219, 7.141, 10.0], [8.376, 9.32, 8.099], [3.91, 3.639, 11.509], [7.433, 4.2, 11.431], [3.107, 3.1, 7.245], [0.102, 6.146, 7.08], [7.594, 2.522, 5.686], [7.888, 10.376, 5.819], [6.852, 3.025, 12.367], [9.104, 5.886, 6.551], [1.35, 9.315, 8.28], [1.184, 8.89, 16.862], [9.846, 10.477, 9.918], [10.438, 2.509, 11.092], [2.081, 4.222, 7.78], [1.308, 1.248, 7.555], [0.946, 4.78, 6.773], [2.177, 1.953, 5.172], [1.811, 1.024, 10.043], [8.712, 1.345, 7.879], [9.046, 1.463, 15.111], [7.343, 9.203, 6.819], [6.665, 4.953, 6.278], [7.433, 3.45, 9.945], [1.139, 9.95, 5.692], [8.953, 1.479, 13.459], [3.429, 6.142, 9.589], [8.544, 0.18, 9.003], [5.803, 9.532, 7.211], [6.145, 2.661, 7.749], [0.892, 7.412, 6.43], [7.179, 6.339, 8.437], [8.771, 4.774, 12.103], [1.398, 3.609, 9.11], [9.924, 9.55, 11.224], [2.012, 0.276, 8.667], [4.918, 3.121, 5.434], [3.592, 5.107, 10.854], [10.025, 1.533, 5.59], [0.372, 10.116, 12.404], [5.238, 8.741, 17.343], [5.364, 4.695, 8.91], [3.613, 2.255, 5.945], [4.81, 7.024, 9.564], [10.372, 8.045, 10.807], [1.974, 9.537, 22.794], [8.98, 7.866, 23.924], [0.241, 5.429, 22.316], [1.998, 5.313, 18.662], [8.972, 2.61, 21.61], [3.134, 6.009, 17.134], [8.99, 4.44, 22.821], [3.681, 0.414, 19.505], [5.546, 7.361, 20.008], [7.231, 6.621, 24.052], [2.209, 6.588, 15.477], [7.322, 1.018, 21.462], [5.478, 1.474, 23.498], [9.37, 4.747, 17.548], [-0.036, 0.969, 21.48], [3.814, 1.029, 21.525], [0.297, 8.533, 20.609], [5.451, 5.541, 18.906], [3.721, 0.138, 23.331], [7.222, 0.138, 23.342], [5.478, 7.874, 23.917], [4.629, 10.218, 17.599], [3.75, 3.548, 21.232], [9.004, 3.118, 19.602], [4.293, 3.82, 13.072], [3.733, 9.06, 24.634], [7.912, 7.557, 14.418], [8.981, 1.47, 23.514], [1.842, 7.256, 19.889], [4.997, 3.737, 15.034], [6.085, 6.796, 14.862], [3.741, 5.433, 22.314], [3.672, 6.564, 20.484], [1.98, 1.474, 23.496], [7.428, 6.123, 20.325], [1.969, 6.967, 22.117], [5.635, 1.587, 17.314], [2.36, 9.375, 19.634], [0.912, 2.818, 17.796], [1.897, 1.424, 19.95], [2.066, 2.52, 21.722], [5.491, 4.446, 22.811], [5.565, 1.582, 19.628], [0.22, 0.136, 23.341], [5.471, 6.966, 22.112], [3.73, 6.619, 24.055], [3.063, 3.874, 16.034], [0.226, 9.056, 24.642], [0.155, 1.727, 15.255], [6.858, 10.369, 19.793], [7.22, 9.059, 24.642], [2.62, 1.08, 13.919], [1.99, 4.444, 22.812], [0.231, 6.615, 24.061], [7.141, 3.572, 21.236], [7.246, 5.43, 22.314], [4.595, 7.204, 13.552], [2.139, 8.464, 13.421], [5.012, 9.411, 20.022], [5.48, 9.539, 22.782], [8.74, 9.408, 17.442], [9.097, 7.647, 18.251], [0.541, 10.361, 19.818], [8.952, 7.776, 20.205], [5.467, 2.531, 21.71], [1.977, 7.869, 23.922], [3.646, 1.916, 18.002], [4.306, 7.566, 17.967], [0.375, 3.549, 21.167], [8.984, 6.963, 22.116], [8.974, 9.533, 22.796], [0.168, 4.198, 18.958], [9.672, 8.489, 13.931], [4.966, 1.714, 15.421], [6.698, 4.803, 14.419], [1.668, 7.643, 17.798], [2.658, 6.577, 13.542], [2.449, 2.918, 11.477], [7.171, 4.583, 18.63], [0.462, 3.98, 13.403], [0.099, 5.994, 20.281], [0.64, 1.831, 13.065], [5.431, 10.484, 12.906], [5.421, 8.563, 15.746], [8.603, 4.8, 15.542], [7.053, 0.855, 12.074], [2.354, 9.641, 16.069], [7.311, 5.928, 16.603], [7.194, 8.587, 20.737], [10.351, 8.456, 15.994], [0.346, 10.038, 17.776], [7.298, 0.544, 17.849], [2.22, 2.074, 16.509], [3.734, 9.956, 14.25], [5.976, 3.51, 17.028], [8.645, 10.458, 15.572]]}, "run_times": ["melt and quench of 2 cells with the learned potential PET-MAD, 64 runs (168 atoms): 2,161 to 6,933 s each on 4 vCPUs (AMD EPYC, Intel Xeon).", "r²SCAN relaxation, 127 runs (168 atoms): 713 to 6,654 s each on 16 vCPUs (AMD EPYC, Intel Xeon).", "HSE06 single point, 4 runs (168 atoms): 959 to 1,657 s each on 16 vCPUs (AMD EPYC, Intel Xeon).", "r²SCAN relaxation, with no result as it passed its time limit: 21,604 s on 16 vCPUs (Intel Xeon)."]}